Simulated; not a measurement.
{"formula": "CaCu", "space_group": "Pnma", "property": "relaxed structure and formation energy", "method": {"name": "r²SCAN", "program": "dft", "known_error": "On alloys and other crystals with few anions or none in our tests, it missed measured formation enthalpies by 0.05 eV per atom and volumes by 1.5% on average. Its competing phases and elements may have used any of our builds. Put on one zero, their energies agreed within 0.13 meV per atom in nine of ten, but about one magnetic run in fifty ended in another state."}, "notes": ["A learned potential took the relaxation's first steps, and DFT finished it. No distortion of lower symmetry was looked for, except any that an order of spins or orbitals brings, so the crystal may be unstable against one.", "The hull is built from a list of measured and predicted phases of these elements, in the same method. Most of those were relaxed by a learned potential and then loosely by DFT, which in a few left the potential's cell as it was.", "In our tests the cohesive energies of 22 transition metals missed by 0.4 eV per atom on average, and a compound carries its elements' errors in proportion.", "The states at the Fermi level are averaged over about 0.1 eV.", "A label such as Ca1 counts that element's sites, in the structure's order.", "The formation energy is relative to fcc Ca and fcc Cu.", "The relaxed crystal is itself among the listed phases, one from the Materials Project."], "values": {"formation_energy_eV_per_atom": -0.108, "energy_above_hull_meV_per_atom": 0, "cohesive_energy_eV_per_atom": 3.1, "band_gap_eV": 0.0, "states_at_fermi_level_per_eV_per_atom": 0.48, "unenhanced_sommerfeld_coefficient_mJ_per_K2_per_mol_of_atoms": 1.12, "density_g_per_cm3": 3.65, "volume_Å3_per_atom": 23.59, "magnetic_order": "none", "dimensions_of_bonding": 3, "is_polar": false, "nearest_neighbours_Å": {"Cu–Cu": 2.44, "Ca–Cu": 2.98}, "neighbours": {"Ca1, Ca2, Ca3, Ca4 and Ca5": "7 Cu at 2.98 to 3.25 Å and 6 Ca at 3.71 to 3.77 Å", "Cu1, Cu2, Cu3, Cu4 and Cu5": "2 Cu at 2.44 to 2.45 Å (119° apart) and 7 Ca at 2.98 to 3.25 Å"}, "lowest_mixture_of_other_formulas": [{"formula": "Ca3Cu2", "space_group": "Cmc2_1", "share_of_atoms": 0.769, "formation_energy_eV_per_atom": -0.092, "structure_is_by_analogy": true}, {"formula": "CaCu5", "space_group": "P6/mmm", "share_of_atoms": 0.231, "formation_energy_eV_per_atom": -0.115, "structure_is_from": "the Materials Project"}], "energy_above_that_mixture_meV_per_atom": -10}, "measured": ["Measured on CaCu (α, Pnma): density 3.52 g/cm³ (X-ray diffraction)."], "structure": {"cell": {"a": 38.776, "b": 4.211, "c": 5.777}, "sites": [["Ca", "4c", 0.0358, 0.25, 0.1236], ["Ca", "4c", 0.1359, 0.25, 0.3773], ["Ca", "4c", 0.2358, 0.25, 0.6362], ["Ca", "4c", 0.336, 0.25, 0.3831], ["Ca", "4c", 0.436, 0.25, 0.1239], ["Cu", "4c", 0.0057, 0.25, 0.6002], ["Cu", "4c", 0.1058, 0.25, 0.9006], ["Cu", "4c", 0.2058, 0.25, 0.1583], ["Cu", "4c", 0.3057, 0.25, 0.8593], ["Cu", "4c", 0.4057, 0.25, 0.6014]], "relaxed_in": "r²SCAN", "before_relaxation": {"source": "a calculated one from the Materials Project", "space_group": "Pnma", "cell": {"a": 39.107, "b": 4.196, "c": 5.757}, "sites": [["Ca", "4c", 0.0357, 0.25, 0.1229], ["Ca", "4c", 0.1359, 0.25, 0.3733], ["Ca", "4c", 0.2357, 0.25, 0.6274], ["Ca", "4c", 0.3362, 0.25, 0.3767], ["Ca", "4c", 0.436, 0.25, 0.1219], ["Cu", "4c", 0.0059, 0.25, 0.5997], ["Cu", "4c", 0.1053, 0.25, 0.8984], ["Cu", "4c", 0.2055, 0.25, 0.1495], ["Cu", "4c", 0.3056, 0.25, 0.8509], ["Cu", "4c", 0.4057, 0.25, 0.6001]]}}, "notes_on_the_results": {"notes": ["Another structure of this formula, one from the Materials Project in space group P2_1/m, is level with the crystal, and has nearly the same volume.", "No lower state came from starting with parallel spins."]}, "run_times": {"relaxation_and_ground_state": ["The learned potential PET-MAD, first guess at the structure, which DFT may not use (40 atoms): 13 s on 4 vCPUs (Intel Xeon).", "r²SCAN single point, 5 runs (40 atoms): from 22 s (42 k-points, light settings) to 46 s (96 k-points) on 16 vCPUs (AMD EPYC), summing to 3.1 min.", "r²SCAN relaxation, 2 runs (40 atoms, 5 steps): 51 s (63 k-points) and 81 s (96 k-points) on 16 vCPUs (AMD EPYC).", "r²SCAN single point with band energies (40 atoms, 60 k-points, bands at 86 k-points): 1.8 min on 16 vCPUs (AMD EPYC).", "Together these used 1.9 vCPU-hours."]}}